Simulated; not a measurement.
{"formula": "ScAg5Zn2", "space_group": "Amm2", "property": "electric field gradients and quadrupole couplings", "method": {"name": "r²SCAN", "program": "dft", "known_error": "In our tests on 74 crystals, 83 quadrupole couplings of various elements lay typically 10% from the measured ones, and within 25% four times in five, though small ones can be far off."}, "notes": ["The gradients are for atoms at rest. Vzz is the tensor's principal value of largest size. A coupling is the size of eQVzz/h, for the isotope's tabulated quadrupole moment Q (Stone, IAEA, INDC(NDS)-0833, 2021). A site's number counts its element's sites in the structure's order."], "caution": "Some of these results are doubtful; see the notes after them.", "structure": {"cell": {"a": 4.7, "b": 5.85, "c": 9.962}, "sites": [["Sc", "2a", 0, 0, 0], ["Ag", "2b", 0.5, 0, 0.3263], ["Ag", "4d", 0, 0.2422, 0.7489], ["Ag", "4e", 0.5, 0.2451, 0.5754], ["Zn", "2a", 0, 0, 0.4973], ["Zn", "2b", 0.5, 0, 0.8229]], "relaxed_in": "r²SCAN", "starting_structure": "a calculated one from the Open Quantum Materials Database"}, "values": {"sites": {"Sc": {"Vzz_1e21_V_per_m2": 0.4, "asymmetry": 0.07, "Vzz_axis": "along c", "isotope": "45Sc", "quadrupole_coupling_size_MHz": 2.11, "highest_NQR_line_MHz": 0.451}, "Ag1": {"Vzz_1e21_V_per_m2": 1.7, "asymmetry": 0.55}, "Ag2": {"Vzz_1e21_V_per_m2": 3.97, "asymmetry": 0.46}, "Ag3": {"Vzz_1e21_V_per_m2": -2.8, "asymmetry": 0.03}, "Zn1": {"Vzz_1e21_V_per_m2": -1.76, "asymmetry": 0.98, "isotope": "67Zn", "quadrupole_coupling_size_MHz": 5.2, "highest_NQR_line_MHz": 1.38}, "Zn2": {"Vzz_1e21_V_per_m2": -1.76, "asymmetry": 0.15, "isotope": "67Zn", "quadrupole_coupling_size_MHz": 5.18, "highest_NQR_line_MHz": 1.55}}}, "ground_state": {"method": "r²SCAN", "program": "dft", "energy_above_hull_meV_per_atom": 119, "magnetic_order": "none"}, "notes_on_the_results": {"notes": ["At Ag1, Ag2, Ag3, Zn1 and Zn2, a coarser mesh of k-points may change the gradient by up to a quarter, or by 0.04 × 10²¹ V/m² where it is small.", "Where the asymmetry is near 1, Vzz's sign and axis say little."]}, "run_times": {"this_property": ["r²SCAN single point with electric field gradients, 2 runs (8 atoms): 34 s (1,344 k-points) and 56 s (2,940 k-points) on 16 vCPUs (Intel Xeon)."]}}